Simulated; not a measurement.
{"formula": "Sr2Bi", "space_group": "I4/mmm", "property": "electric field gradients and quadrupole couplings", "method": {"name": "r²SCAN+rVV10", "program": "dft", "known_error": "In our tests on 74 crystals, 83 quadrupole couplings of various elements lay typically 10% from the measured ones, and within 25% four times in five, though small ones can be far off."}, "notes": ["The gradients are for atoms at rest. Vzz is the tensor's principal value of largest size. A coupling is the size of eQVzz/h, for the isotope's tabulated quadrupole moment Q (Stone, IAEA, INDC(NDS)-0833, 2021, and for Bi arXiv:2503.19488). A site's number counts its element's sites in the structure's order. The gradients are calculated with harder PAW data than usual, which can change the gradients at elements other than Bi by about a tenth.", "Spin–orbit coupling is left out, which can move the gradients at and beside Bi. In our tests it moved some heavy elements' by next to nothing, and Bi's in Bi₂Se₃ by over half."], "caution": "Some of these results are doubtful; see the notes after them.", "values": {"sites": {"Sr1": {"Vzz_1e21_V_per_m2": -1.64, "asymmetry": 0.61, "isotope": "87Sr", "quadrupole_coupling_size_MHz": 12.1, "highest_NQR_line_MHz": 1.95}, "Sr2": {"Vzz_1e21_V_per_m2": -2.47, "asymmetry": 0.0, "isotope": "87Sr", "quadrupole_coupling_size_MHz": 18.2, "highest_NQR_line_MHz": 3.04}, "Bi": {"Vzz_1e21_V_per_m2": -8.4, "asymmetry": 0.0, "Vzz_axis": "along c (towards a neighbouring Sr)", "isotope": "209Bi", "quadrupole_coupling_size_MHz": 85.7, "highest_NQR_line_MHz": 14.3}}}, "structure": {"cell": {"a": 5.083, "c": 17.988}, "sites": [["Sr", "4c", 0, 0.5, 0], ["Sr", "4e", 0, 0, 0.1771], ["Bi", "4e", 0, 0, 0.3646]], "relaxed_in": "r²SCAN+rVV10", "starting_structure": "a calculated one from the Materials Project"}, "ground_state": {"method": "r²SCAN+rVV10", "program": "dft", "energy_above_hull_meV_per_atom": 25, "magnetic_order": "none"}, "notes_on_the_results": {"notes": ["By Löwdin's projections, Bi's p orbital along the axis of Vzz holds 1.34 electrons, and the two across it 1.32 each on average. These counts move charge from anions to cations, so they compare only between sites with like neighbours, and to about 0.03 electron. So small an imbalance says little about the gradient.", "At Sr1 and Sr2, a coarser mesh of k-points may change the gradient by up to a quarter, or by 0.04 × 10²¹ V/m² where it is small."]}, "run_times": {"this_property": ["r²SCAN+rVV10 single point with electric field gradients (6 atoms, 1,728 k-points, 800 eV cutoff): 14 s on 16 vCPUs (AMD EPYC).", "r²SCAN+rVV10 single point with electric field gradients (6 atoms, 800 k-points, 800 eV cutoff): 29 s on 4 vCPUs (AMD EPYC).", "r²SCAN+rVV10 single point (6 atoms, 392 k-points): 10 s on 4 vCPUs (AMD EPYC).", "Together these used 6.3 vCPU-minutes."]}}